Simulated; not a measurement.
{"formula": "Rb2PuTa3O12", "space_group": "R-3m", "property": "magnetic ground state among collinear orders", "method": {"name": "r²SCAN", "program": "dft", "known_error": "On compounds of Ce, Yb and the actinides in our tests, it told rightly whether a magnet has a net moment or is an antiferromagnet in 29 of 41, and gave moments to 30 of 43 that have no magnetic order."}, "notes": ["The moments are spins alone, and a site's is that within a sphere whose radius is about 0.4 of its atom's shortest bond.", "A label such as O2 counts that element's sites, in the structure's order.", "The values with spin–orbit coupling rest on a further run, with no atom moved and the spins started along c. All the others leave it out. A small change in an actinide's spin doesn't show that the coupling matters little.", "A partly filled 5f shell has several states in r²SCAN, and a calculation can end in one that is up to 0.1 eV per atom above the lowest, with another gap and another ranking of the magnetic orders.", "The moments on plutonium are the spins alone, without the orbital moment, which opposes the spin and is usually as large or larger. The real moments on plutonium, and their order, may be quite different, or they may vanish.", "r²SCAN puts the filled 5f levels of plutonium too high and the empty ones too low, so the real gap may be much wider than r²SCAN's, as it was by 1.5 to 2 eV in our tests of three dioxides.", "With spin–orbit coupling a gap in r²SCAN is usually too narrow, so it needn't be nearer the real one than the gap without."], "caution": "Some of these results are doubtful; see the notes after them.", "structure": {"cell": {"a": 7.382, "c": 18.64}, "sites": [["Rb", "6c", 0, 0, 0.3916], ["Pu", "3a", 0, 0, 0], ["Ta", "9d", 0.5, 0, 0.5], ["O", "18h", 0.1255, 0.8745, 0.1855], ["O", "18h", 0.1277, 0.8723, 0.9386]], "relaxed_in": "r²SCAN", "starting_structure": "a calculated one from the Alexandria database"}, "values": {"magnetic_order": "antiferromagnetic", "kind_of_order_is_decided_in_this_method": true, "net_moment_μB_per_formula_unit": 0.0, "site_moments_μB": {"Pu": [1.17, -1.17], "O2": [0.06, -0.06]}, "with_spin_orbit": {"sizes_of_spin_moments_μB": {"Pu": 1.08}}, "without_it_on_the_same_k_points": {"sizes_of_spin_moments_μB": {"Pu": 1.17}}, "list_of_orders": [{"order": "the ground state's order (spins opposed in none of the Pu–Pu pairs at 7.38 Å and all at 7.53 Å)", "energy_meV_per_magnetic_atom": -1.9}, {"order": "spins opposed in 2/3 of the Pu–Pu pairs at 7.38 Å and 2/3 at 7.53 Å", "energy_meV_per_magnetic_atom": -1.4}, {"order": "spins opposed in 2/3 of the Pu–Pu pairs at 7.38 Å and 1/3 at 7.53 Å", "energy_meV_per_magnetic_atom": -0.6}, {"order": "parallel spins", "energy_meV_per_magnetic_atom": 0}]}, "ground_state": {"method": "r²SCAN", "program": "dft", "energy_above_hull_meV_per_atom": 34}, "notes_on_the_results": {"notes": ["By their coarse meshes of k-points, the list's energies can be several meV off.", "Spins are parallel out to 7.38 Å, and opposed in all of the Pu–Pu pairs at 7.53 Å and in all at 10.55 Å. The spins form alternating (001) layers, 6.2 Å apart. With its spins parallel, the net moment is 1.00 μB per formula unit, which counts the spin outside the spheres too. The spins lie 7.4 Å or more apart and hardly couple, so they would be paramagnetic at all but the lowest temperatures.", "This is the lowest state found from five collinear starts. The list's distances and energies, per Pu, are from rougher runs with fewer k-points, on the structure relaxed from parallel spins. With the full k-points, and relaxed only where that promised a gain, this state lies 2.0 meV per Pu below parallel spins. Relaxing this order promised next to no gain, so its structure is the one to which the parallel start relaxed. The list leaves out the state without moments, which lies at +706.", "The ground state's band edges weren't searched for again with spin–orbit coupling, so its gap with that may be too wide."]}}